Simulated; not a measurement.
{"film": "RhSi", "face": "MnP-type RhSi(011)", "precursor": "RhH(PF3)4", "co_reactants": ["SiH3N(CH3)2"], "about": "A calculated cycle of thermal atomic layer deposition (ALD), in growth on one face of the film itself, so it says nothing of nucleation on another material. Its values are calculated, and use a measurement only where they say so. The precursor and the process may never have been tried, and volatility wasn't calculated. * marks an adsorbed species, (g) a gas and (s) a solid. Formulas show which atoms are joined, and no multiple bonds.", "caveat": "In rev-vdW-DF2's tests of this slab with Cl, CO and an adatom, a finer k-mesh than the energies' moved an energy of adsorption by up to 0.02 eV (1.2%), and more held layers by 0.05 eV (3.8%), where the percentages are of those energies' mean size. The film is taken to be this form of the crystal, though it may grow in another, or be amorphous.", "series": ["Thermal ALD on MnP-type RhSi(011) with SiH3N(CH3)2, in which the metal's precursor changes", "Thermal ALD on MnP-type RhSi(011) from RhH(PF3)4, in which the co-reactant changes", "Thermal ALD from RhH(PF3)4 and SiH3N(CH3)2, in which the film or its face changes"], "method": {"slab": "The slab was cut from the crystal at rev-vdW-DF2's lattice (a = 5.570, b = 3.107, c = 6.393 Å), and is 7.0 Å thick, with its lowest 50% of atoms held and Si outermost. In rev-vdW-DF2 it had the lowest surface energy of 38 endings of 9 low-index faces that aren't polar, each in its smallest cell, at chemical potentials midway between those of the film's equilibria with its two neighbouring solids.", "dft": "Plane-wave PAW DFT in our DFT code. Each adsorbed fragment and each step was calculated alone on a slab about 11 to 14 Å wide. Learned potentials proposed poses and paths, and rev-vdW-DF2 gave the structures and the adsorbates' harmonic vibrations. r²SCAN+rVV10, optB88-vdW and RPBE are single points on those. optB88-vdW is close kin to rev-vdW-DF2, so their agreement shows little. RPBE has no dispersion, and can leave a molecule unbound on those structures, which acts as a false barrier to its landing, so its kinetics means little for bulky precursors.", "network": "The steps were listed by rule: the loss of each ligand, the scissions of small fragments, chosen transfers of H and of ligands, and the ways to volatile products. A step outside that list may be faster. A metal complex or silane that any of our cycles doses is taken only in the pose in which it lands, even where a step makes it on the face. Some have a form that is lower by 0.2 to about 2 eV, so such a step can be far too slow. A larger ligand breaks down only by the one or two routes that a rough search with the learned potential PET-MAD found easiest, and takes H in one order. That choice matters: for one Ru precursor, adding other cycles' carbon fragments cut the growth 7 to 600 times, and the precursor's own deposition thousands of times.", "rates": "Harmonic transition-state theory, on the adsorbates' own modes less a saddle's lowest, with those under 50 cm⁻¹ raised to that, and ideal gases with their full entropy. There's no tunnelling, and equivalent paths count once. Diffusion and a molecule's landing in its adsorbed state are assumed to have no barrier. An atom joins or leaves a solid, with no barrier, as a bare adatom. On a flat face a lone one usually lies well above the solid, so the last ligand may leave more easily at a real step or island. A metal atom can also do so with one of the face's O, as at a kink, and in a further run with one halogen. Either can give etching, which may or may not be real. Where DFT's layers of a compound film's own elements, or of Al or Zn, gather into islands, atoms also pass straight between those and the solids, which can speed etching as well as growth, though a step's values are a lone adatom's. Other atoms first have to leave theirs.", "simulation": "Our own mean-field rate equations, with 15 sites a nm² and nothing fitted to measurements, ran from the clean face for up to 100 cycles. Residues can go on building up for thousands, so even a growth that isn't marked as still changing may later fall, or stop. By-products never return, one with a metal, Si or B but no C or H leaves no faster than its vapour pressure in that functional allows (where it isn't also a reactant, and the calculated solids and 100 Pa of O2 can make it up; RPBE's is often many powers of ten above the others', and can give false etching), and the face keeps its structure. In a cycle, residues stay on top and block the face, and a solid that their chemical potentials favour is only noted. The precursor was also run by itself, on the steps that all its cycles on this face share, and once more with its metal's carbides, nitrides, oxides and phosphides free to grow and one atomic layer of the film within reach. Any carbon of its own can also become graphite, with no barrier, in a third such run, and in no other. In those three its own O, and its N except on a nitride, are crowded as its other fragments are. No other solid has a surface of its own, so the model can miss the growth of an oxide that ends a real window. The cycles ended sooner only where they repeated exactly, or were very slow to integrate. Any others are marked as still changing if their deposit varied by over 5% plus 0.005 atoms a nm² in the last 30, unless they swing. A swing's mean can depend on the time steps. The metal and each calculated compound of the film's two elements can grow, with no barrier to nucleation or to mixing, though a bare metal atom reaches a compound only through its pure solid, and one atomic layer of the earlier film can react in each cycle, or in the whole of a reactant's run by itself. Many windows rest on that depth. Si or B that nothing takes up stays adsorbed, so its dose limits itself by assumption. Bare foreign adatoms that are under 1e-20 a site name no solid, unless the face also holds islands of them, or bare carbon chains.", "crowding": "A fragment's binding weakens as in DFT's layers of it, or of one with the same two or more atoms other than H, and steeply beyond the densest, which a small cell can make too sharp for a large ligand. Any other, and NH3, is raised by the layer's spreading pressure times its van der Waals footprint, and if it's volatile by at most its binding. Any attraction in DFT's layers is left out, unless single atoms gather into islands. A gas with a calculated vapour pressure counts as volatile above 1e-4 Pa, a sharp switch that can itself start or stop the growth. Only this cycle's own layers lend their curves, so another cycle on this face may crowd the same fragment differently. A molecule that may lie on top of the layer takes almost no room, so one that evaporates slowly can pile up past a layer. A metal complex's saddle is raised as its reactants are, and any other by the mean of its two sides. There are no hydrogen bonds between unlike species, so NH3 and H2O are hindered too much. In 5678 of our rev-vdW-DF2 calculations of a fragment or a saddle in a layer of another, made after this rule was chosen, the mean rise was 0.52 eV, and 0.80 eV by this rule, whose mean error was 0.50 eV (77% of the rises' mean size). 40% of those layers were of O, CO, Cl or F, and 75% on pure metals. A full layer can jam, since a step's products need their whole size in it, which can give a false lack of growth. Growth can be very sensitive to those sizes: making one residue 7% smaller cut one cycle's a hundredfold, and giving fragments that differ only in H their own sizes, in place of one, moved some onsets by over 200 K, in several functionals alike. The model also assumes that H crowds only H, that bare metal atoms crowd only each other, that a co-reactant's own O, N, halogen, Si, B, Al or Zn species crowd only each other (but for O beside a halide or oxide precursor), and that all the rest crowd each other. In DFT's layers those groups do crowd each other. The assumption stands in for a real layer's defects and for reactions on top of it, so the groups' amounts can add up to more than a real face holds. One further run has a single group. Where a layer was calculated in two cells, and its lone fragment binds more strongly in the wider one than in the narrower, that gain is left out, as is any smaller repulsion."}, "checks_against_measurements": ["This model missed our pass mark against published processes (70% of each outcome right, and temperatures within 50 K, better than guessing their median and 75% in order). So did an earlier version, whose cases guided its changes. It ran at its own doses, on flat faces, and is fitted to no case, but wasn't built blind to any. Growth counted, self-limited or not, at any temperature that the paper tried, unless one foreign solid stayed favoured. The figures are rev-vdW-DF2's. Its new cases are too few for a pass. Of 6 processes that grew the metal, it grew it in 3, but all of those are just old cases with one more dose. In 6 that grew an oxide or a nitride, it grew no metal, but nothing else either. For 7 precursors, its temperatures of decomposition were a mean 219 K from the published ones (42% of the absolute temperature; +162 K with its sign), or 120 K (23%; +40 K) if their carbon can become graphite, against 85 K for guessing their median. Many of the published ones are only upper bounds, and one is disputed. On the old cases, which are no test of the changes, it grew the metal in 19 of the 24 that did (RPBE in 4, and rev-vdW-DF2 in 2 if every adsorbate crowds every other), and wrongly in 3 of the 11 that didn't. It was off by 78 K (16%; +58 K) in 18 lowest reported temperatures of growth, against 47 K for guessing, and by 267 K (50%; +255 K) in 8 of decomposition, or 126 K (24%; +37 K) with graphite, against 86 K. Temperatures outside 50 to 650 °C count as those ends, and without graphite 9 of the 15 precursors didn't decompose below 650 °C. Most of the processes that grew the metal burn the ligands of Ru, Rh or Ir, and none confirms the model's growth from a chloride, or of a silicide or an aluminide.", "Against the tabulated enthalpies of 26 whole reactions of 12 precursors (halides, carbonyls and RuO₄), for each molecule of precursor, the mean absolute error was 1.57 eV (47% of the mean size) in rev-vdW-DF2, 1.59 (47%) in r²SCAN+rVV10, 1.94 (57%) in optB88-vdW and 1.76 (52%) in RPBE. Every one was too far uphill in every method, so the methods' spread doesn't show this error. VASP repeated three of them in all but RPBE, and was a further 0.05 to 0.36 eV uphill (2% to 13% of the error). In rev-vdW-DF2, 93 differences between them of over 0.3 eV (5.1 on average) were 15% off, and 95% had the right sign. So rev-vdW-DF2 missed our pass mark (0.5 eV and 15%). For 3 that burn two precursors' ligands, the mean absolute error was 5.53 eV (8.9% of the mean size) in rev-vdW-DF2, 4.46 (7.1%) in r²SCAN+rVV10, 5.67 (9.1%) in optB88-vdW and 4.88 (7.8%) in RPBE. So rev-vdW-DF2 missed our pass mark (the same).", "Against 15 barriers of small molecules on Ru, Rh, Ir and NiAl, derived from measurements (three are those of functionals that match molecular beams, one of them RPBE), the mean absolute error was 0.41 eV (46% of the mean size) in rev-vdW-DF2, 0.50 (55%) in r²SCAN+rVV10, 0.35 (39%) in optB88-vdW and 0.16 (18%) in RPBE. On average rev-vdW-DF2 put the 7 from the gas 0.56 eV (77%) too low, the 5 splittings on the surface 0.29 eV (31%) too low and the 3 recombinations 0.28 eV (22%) too high. In rev-vdW-DF2, 29 differences between them of over 0.2 eV (0.87 on average) were 58% off, and 86% had the right sign. So rev-vdW-DF2 missed our pass mark (0.2 eV and 25%, with differences under 50% off and 85% right in sign). RPBE met it. Trends between faces are barely tested. No measured case had a halogen, a precursor or a large ligand, or was on Mo or a silicide.", "Against 9 binding energies of H, O and small molecules on Ru, Rh and Ir, derived from measurements, the mean absolute error was 0.33 eV (29% of the mean size) in rev-vdW-DF2, 0.49 (43%) in r²SCAN+rVV10, 0.33 (29%) in optB88-vdW and 0.29 (25%) in RPBE. In rev-vdW-DF2, all of them were too strong. RPBE's error is mostly that of NH₃ and two alkanes, which it binds too weakly or not at all. So rev-vdW-DF2 missed our pass mark (0.2 eV and 25%, with differences under 50% off and 85% right in sign). Trends between faces are barely tested. No measured case had a halogen, a precursor or a large ligand, or was on Mo or a compound."], "this_network": {"fragments": 83, "steps": {"with a saddle": 120, "with no saddle on their lowest proposed path": 2, "with an estimated top": 3, "dropped, since a fragment of theirs falls apart by itself": 1}, "layers": 19}, "how_steps_are_given": "All are for the bare face, and count from reactants that lie apart, so crowding changes them. A rate is the constant times each reactant's coverage, and a landing's is for one site at its dose's pressure. The lists of fastest steps rank only scissions, chosen transfers and desorption, and not additions or most other reverse steps, which may be faster.", "cycle": {"simulation": "rev-vdW-DF2's at 400 °C", "outcome": "no growth of RhSi", "route": "A closed route for one unit of film, which doesn't run at any useful rate. It's pieced together from the commonest steps in any of that simulation's cycles, with a preference for taking up a co-reactant and for ordinary by-products.", "net": {"reaction": "RhH(PF3)4(g) + SiH3N(CH3)2(g) → RhSi(s) + 4 PF3(g) + CH3NCH2(g) + 5/2 H2(g)", "electronic energy, and free energy at 200, 300 and 400 °C with each gas at 1 bar, in eV": {"rev-vdW-DF2": [1.58, -2.6, -3.36, -4.12], "r²SCAN+rVV10": [2.54, -1.63, -2.4, -3.15], "optB88-vdW": [1.69, -2.49, -3.25, -4.01], "RPBE": [1.15, -3.03, -3.79, -4.55]}, "by_other_methods": {"about": "Enthalpy at 298 K, partly from measurement. The gases and the solid's free atoms are in each method, in Gaussians, with rev-vdW-DF2's vibrations. It has no spin–orbit coupling, whose lowering of a heavy atom would put deposition further downhill. No rate or simulation uses it. Against the tabulated enthalpies of 12 reductions of gaseous halides and oxides by H₂, the mean absolute error was 0.46 eV (20% of the mean size) in ωB97M-V, 0.55 (23%) in ωB97M(2) and 0.35 (15%) in CCSD(T). So ωB97M-V missed our pass mark (0.5 eV and 15%). On the 26 reactions by which the slabs' methods were checked, the mean absolute error was 0.72 eV (21% of the mean size) in ωB97M-V, 0.85 (25%) in ωB97M(2) and 0.32 (9.4%) in CCSD(T). On the 3 that burn ligands, the mean absolute error was 1.68 eV (2.7% of the mean size) in ωB97M-V, 1.68 (2.7%) in ωB97M(2) and 0.32 (2.1%) in CCSD(T) (on the 1 that gave a value). No scored case had Rh or Ir.", "enthalpy_at_25_°C_eV": {"CCSD(T)": 1.38, "ωB97M-V": 1.16, "ωB97M(2)": 1.75}}}, "doses": [{"dose": "RhH(PF3)4", "sum": "RhH(PF3)4(g) + Si* → RhSi(s) + 4 PF3(g) + 1/2 H2(g)", "steps": [{"step": "RhH(PF3)4(g) → RhH(PF3)4*", "rev-vdW-DF2": [-0.63, 0.0, 3.6, 3.5, 3.5], "r²SCAN+rVV10": [-0.79, 0.0, 3.6, 3.5, 3.5], "optB88-vdW": [-0.86, 0.0, 3.6, 3.5, 3.5], "RPBE": [0.37, 0.37, -5.3, -4.5, -3.8]}, {"step": "RhH(PF3)4* → Rh(PF3)4* + H*", "rev-vdW-DF2": [-0.92, 0.31, 9.7, 10.2, 10.5], "r²SCAN+rVV10": [-1.16, 0.24, 10.5, 10.8, 11.1], "optB88-vdW": [-0.87, 0.33, 9.5, 10.0, 10.4], "RPBE": [0.35, 0.78, 4.7, 6.1, 7.0], "bonds_at_the_saddle": "Rh–H 2.00 Å", "log10_prefactor": 12.9}, {"step": "Rh(PF3)4* → Rh(PF3)3* + PF3*", "note": "Its lowest proposed path had no saddle. Any further barrier is the height of a pose on that path over the lowest one.", "rev-vdW-DF2": [-1.72, 0.08, 11.7, 11.9, 12.0], "r²SCAN+rVV10": [-1.82, 0.05, 12.0, 12.1, 12.2], "optB88-vdW": [-1.67, 0.08, 11.7, 11.9, 12.0], "RPBE": [-2.32, 0.0, 12.7, 12.7, 12.7], "log10_prefactor": 12.5}, {"step": "Rh(PF3)3* → Rh(PF3)2* + PF3*", "rev-vdW-DF2": [-0.4, 0.69, 5.0, 6.3, 7.2], "r²SCAN+rVV10": [-0.34, 0.75, 4.3, 5.7, 6.7], "optB88-vdW": [-0.36, 0.7, 4.9, 6.2, 7.1], "RPBE": [-0.13, 0.87, 3.1, 4.7, 5.8], "bonds_at_the_saddle": "Rh–P 3.50 Å", "log10_prefactor": 12.3}, {"step": "Rh(PF3)2* → Rh(PF3)* + PF3*", "rev-vdW-DF2": [0.59, 1.4, -1.9, 0.7, 2.5], "r²SCAN+rVV10": [0.71, 1.55, -3.5, -0.7, 1.3], "optB88-vdW": [0.56, 1.37, -1.6, 0.9, 2.7], "RPBE": [0.5, 1.44, -2.4, 0.3, 2.1], "bonds_at_the_saddle": "Rh–P 3.66 Å", "log10_prefactor": 13.0}, {"step": "Rh(PF3)* → Rh* + PF3*", "rev-vdW-DF2": [0.69, 1.48, -3.2, -0.5, 1.4], "r²SCAN+rVV10": [0.76, 1.59, -4.4, -1.4, 0.6], "optB88-vdW": [0.68, 1.47, -3.1, -0.4, 1.5], "RPBE": [0.75, 1.65, -5.0, -2.0, 0.2], "bonds_at_the_saddle": "Rh–P 3.70 Å", "log10_prefactor": 12.5}, {"step": "PF3* → PF3(g)", "times": "4", "rev-vdW-DF2": [1.17, 1.17, 4.9, 6.8, 8.2], "r²SCAN+rVV10": [1.45, 1.45, 1.9, 4.4, 6.1], "optB88-vdW": [1.17, 1.17, 4.9, 6.8, 8.2], "RPBE": [0.59, 0.59, 11.2, 12.0, 12.6], "log10_prefactor": 17.2}, {"step": "2 H* → H2*", "times": "1/2", "note": "Its top is the highest of several saddles.", "rev-vdW-DF2": [0.52, 0.73, 6.4, 7.7, 8.5], "r²SCAN+rVV10": [0.69, 0.84, 5.3, 6.7, 7.7], "optB88-vdW": [0.55, 0.88, 4.9, 6.4, 7.5], "RPBE": [0.46, 0.84, 5.3, 6.7, 7.7], "bonds_at_the_saddle": "H–H 1.30 Å", "log10_prefactor": 14.1}, {"step": "H2* → H2(g)", "times": "1/2", "rev-vdW-DF2": [0.05, 0.05, 11.7, 11.7, 11.6], "r²SCAN+rVV10": [0.05, 0.05, 11.7, 11.7, 11.6], "optB88-vdW": [0.07, 0.07, 11.6, 11.5, 11.5], "RPBE": [-0.01, 0.0, 12.4, 12.3, 12.1], "log10_prefactor": 12.2}, {"step": "Rh* → Rh(s)", "reaction_energy_eV": {"rev-vdW-DF2": -0.7, "r²SCAN+rVV10": -0.77, "optB88-vdW": -0.65, "RPBE": -0.54}}, {"step": "Rh(s) + Si* → RhSi(s)", "reaction_energy_eV": {"rev-vdW-DF2": -1.22, "r²SCAN+rVV10": -1.42, "optB88-vdW": -1.15, "RPBE": -1.22}}]}, {"dose": "SiH3N(CH3)2", "sum": "SiH3N(CH3)2(g) → CH3NCH2(g) + 2 H2(g) + Si*", "steps": [{"step": "SiH3N(CH3)2(g) → SiH3N(CH3)2*", "rev-vdW-DF2": [-1.76, 0.0, 5.0, 4.9, 4.9], "r²SCAN+rVV10": [-1.98, 0.0, 5.0, 4.9, 4.9], "optB88-vdW": [-1.7, 0.0, 5.0, 4.9, 4.9], "RPBE": [-0.62, 0.0, 5.0, 4.3, 3.7]}, {"step": "SiH3N(CH3)2* → SiH2N(CH3)2* + H*", "rev-vdW-DF2": [-0.9, 0.05, 12.8, 12.9, 12.9], "r²SCAN+rVV10": [-0.98, 0.07, 12.6, 12.7, 12.8], "optB88-vdW": [-0.88, 0.07, 12.7, 12.8, 12.8], "RPBE": [-0.83, 0.07, 12.6, 12.7, 12.8], "bonds_at_the_saddle": "Si–H 2.11 Å", "log10_prefactor": 13.3}, {"step": "SiH2N(CH3)2* → SiHN(CH3)2* + H*", "rev-vdW-DF2": [0.06, 0.48, 8.6, 9.5, 10.0], "r²SCAN+rVV10": [0.06, 0.52, 8.1, 9.1, 9.7], "optB88-vdW": [0.02, 0.55, 7.8, 8.8, 9.5], "RPBE": [0.02, 0.46, 8.8, 9.6, 10.2], "bonds_at_the_saddle": "Si–H 2.78 Å", "log10_prefactor": 13.6}, {"step": "SiHN(CH3)2* → N(CH3)2* + SiH*", "rev-vdW-DF2": [0.56, 0.56, 8.1, 9.1, 9.8], "r²SCAN+rVV10": [0.6, 0.6, 7.8, 8.8, 9.6], "optB88-vdW": [0.54, 0.57, 7.8, 8.8, 9.6], "RPBE": [0.22, 0.36, 10.1, 10.7, 11.2], "bonds_at_the_saddle": "N–Si 2.65 Å", "log10_prefactor": 14.1}, {"step": "N(CH3)2* → CH3NCH2* + H*", "rev-vdW-DF2": [0.55, 0.82, 4.8, 6.1, 7.0], "r²SCAN+rVV10": [0.54, 0.86, 4.3, 5.7, 6.7], "optB88-vdW": [0.55, 0.84, 4.6, 5.9, 6.9], "RPBE": [0.61, 0.95, 3.4, 4.9, 6.0], "bonds_at_the_saddle": "C–H 1.67 Å", "log10_prefactor": 13.3}, {"step": "CH3NCH2* → CH3NCH2(g)", "rev-vdW-DF2": [1.48, 1.48, 1.9, 4.4, 6.2], "r²SCAN+rVV10": [1.65, 1.65, 0.1, 2.9, 4.9], "optB88-vdW": [1.5, 1.5, 1.7, 4.2, 6.0], "RPBE": [0.75, 0.75, 9.7, 10.8, 11.6], "log10_prefactor": 17.4}, {"step": "SiH* → Si* + H*", "rev-vdW-DF2": [-0.23, 0.35, 9.7, 10.3, 10.7], "r²SCAN+rVV10": [-0.21, 0.38, 9.4, 10.1, 10.5], "optB88-vdW": [-0.28, 0.38, 9.4, 10.1, 10.5], "RPBE": [-0.21, 0.4, 9.1, 9.8, 10.3], "bonds_at_the_saddle": "Si–H 1.58 Å", "log10_prefactor": 13.4}, {"step": "2 H* → H2*", "times": "2", "values": "as above"}, {"step": "H2* → H2(g)", "times": "2", "values": "as above"}]}]}, "competing_reactions": {"fastest_steps_of_each_reactant_and_ligand": {"RhH(PF3)4*": [{"step": "RhH(PF3)4* → RhH(PF3)4(g)", "rev-vdW-DF2": [0.63, 0.63, 11.2, 12.3, 13.0], "r²SCAN+rVV10": [0.79, 0.79, 9.6, 10.9, 11.8], "optB88-vdW": [0.86, 0.86, 8.8, 10.3, 11.3], "RPBE": [-0.37, 0.0, 13.0, 13.1, 13.1], "log10_prefactor": 17.8}, {"step": "RhH(PF3)4* → Rh(PF3)4* + H*", "values": "as above"}, {"step": "RhH(PF3)4* + H* → Rh(PF3)4* + H2*", "rev-vdW-DF2": [-0.4, 0.53, 6.8, 7.7, 8.3], "r²SCAN+rVV10": [-0.47, 0.45, 7.6, 8.4, 8.9], "optB88-vdW": [-0.32, 0.56, 6.5, 7.4, 8.1], "RPBE": [0.8, 1.11, 0.7, 2.6, 4.0], "bonds_at_the_saddle": "Rh–H 1.93 Å, H–H 0.98 Å", "log10_prefactor": 12.4}], "SiH3N(CH3)2*": [{"step": "SiH3N(CH3)2* → SiH2N(CH3)2* + H*", "values": "as above"}, {"step": "SiH3N(CH3)2* → N(CH3)2* + SiH3*", "rev-vdW-DF2": [-0.21, 0.69, 5.8, 7.1, 8.0], "r²SCAN+rVV10": [-0.21, 0.78, 4.9, 6.3, 7.3], "optB88-vdW": [-0.22, 0.63, 6.4, 7.6, 8.4], "RPBE": [-0.37, 0.73, 5.4, 6.8, 7.7], "bonds_at_the_saddle": "N–Si 2.23 Å", "log10_prefactor": 13.2}, {"step": "SiH3N(CH3)2* → SiH3N(CH3)2(g)", "rev-vdW-DF2": [1.76, 1.76, 0.5, 3.6, 5.8], "r²SCAN+rVV10": [1.98, 1.98, -1.9, 1.6, 4.1], "optB88-vdW": [1.7, 1.7, 1.1, 4.1, 6.2], "RPBE": [0.62, 0.62, 12.7, 13.1, 13.1], "log10_prefactor": 19.1}], "PF3*": [{"step": "PF3* → PF2* + F*", "rev-vdW-DF2": [-0.85, 0.46, 7.5, 8.4, 8.9], "r²SCAN+rVV10": [-0.85, 0.55, 6.6, 7.6, 8.3], "optB88-vdW": [-0.88, 0.49, 7.3, 8.1, 8.8], "RPBE": [-0.83, 0.61, 5.9, 7.0, 7.8], "bonds_at_the_saddle": "P–F 1.81 Å", "log10_prefactor": 12.4}, {"step": "PF3* → PF3(g)", "values": "as above"}]}, "the_precursor_alone": {"gases_given_off_less_taken_up_per_nm2": {"PF3(g)": 1.6, "RhH(PF3)4(g)": -0.62, "H2(g)": 0.31}, "left_on_each_nm2": {"F*": 2.5, "P*": 0.83}, "one_of_its_routes": "3/2 RhSi(s) + RhH(PF3)4(g) → 1/2 Rh5Si3(s) + 4 PF3(g) + 1/2 H2(g)", "steps": [{"step": "RhH(PF3)4(g) → RhH(PF3)4*", "values": "as above"}, {"step": "RhH(PF3)4* → Rh(PF3)4* + H*", "values": "as above"}, {"step": "Rh(PF3)4* → Rh(PF3)3* + PF3*", "values": "as above"}, {"step": "Rh(PF3)3* → Rh(PF3)2* + PF3*", "values": "as above"}, {"step": "Rh(PF3)2* → Rh(PF3)* + PF3*", "values": "as above"}, {"step": "Rh(PF3)* → Rh* + PF3*", "values": "as above"}, {"step": "PF3* → PF3(g)", "times": "4", "values": "as above"}, {"step": "2 H* → H2*", "times": "1/2", "values": "as above"}, {"step": "H2* → H2(g)", "times": "1/2", "values": "as above"}, {"step": "Rh* → Rh(s)", "values": "as above"}, {"step": "5/2 RhSi(s) → 1/2 Rh5Si3(s) + Si*", "times": "3/5", "reaction_energy_eV": {"rev-vdW-DF2": 0.69, "r²SCAN+rVV10": 0.85, "optB88-vdW": 0.67, "RPBE": 0.67}}, {"step": "3/4 Rh(s) + Si* → 1/4 Rh3Si4(s)", "times": "4/3", "reaction_energy_eV": {"rev-vdW-DF2": -0.84, "r²SCAN+rVV10": -1.01, "optB88-vdW": -0.78, "RPBE": -0.84}}, {"step": "5/11 Rh3Si4(s) → 3/11 Rh5Si3(s) + Si*", "times": "11/15", "reaction_energy_eV": {"rev-vdW-DF2": 0.23, "r²SCAN+rVV10": 0.37, "optB88-vdW": 0.22, "RPBE": 0.23}}]}, "by_thermodynamics": {"RhH(PF3)4": {"reaction": "3 RhSi(s) + RhH(PF3)4(g) → 4/3 Rh2P(s) + 4/3 RhP2(s) + 3 SiF4(g) + 1/2 H2(g)", "electronic energy, and free energy at 200, 300 and 400 °C with each gas at 1 bar, in eV": {"rev-vdW-DF2": [-9.03, -10.51, -10.79, -11.06], "r²SCAN+rVV10": [-9.44, -10.93, -11.2, -11.48], "optB88-vdW": [-9.39, -10.87, -11.15, -11.43], "RPBE": [-8.4, -9.88, -10.16, -10.43]}}, "SiH3N(CH3)2": {"reaction": "SiH3N(CH3)2(g) → 1/4 Si3N4(s) + 1/4 SiC(s) + H2(g) + 7/4 CH4(g)", "electronic energy, and free energy at 200, 300 and 400 °C with each gas at 1 bar, in eV": {"rev-vdW-DF2": [-2.97, -3.84, -4.0, -4.16], "r²SCAN+rVV10": [-3.24, -4.11, -4.27, -4.43], "optB88-vdW": [-3.0, -3.87, -4.04, -4.19], "RPBE": [-2.63, -3.5, -3.66, -3.82]}}}, "decomposition_in_the_gas": {"method": "Single points in Gaussian bases in our DFT code, on PBE0-D3(BJ) structures, for the single steps that a search with the learned potential OrbMol-v2 found likeliest. Saddles have transition-state theory's rates, and bonds that break without one a ceiling, from rejoining at every collision. Surfaces, chains and routes of several steps aren't counted, and can be far faster. Against 5 measured rates of silanes' and aluminium alkyls' eliminations at high pressure, the rates were off by a mean factor of 18.1 in ωB97M-V, 19.8 in PBE0-D3(BJ) and 86.0 in r²SCAN-D4. So ωB97M-V missed our pass mark (tenfold, with differences under 50% off and 85% right in sign). No transition metal's rate was checked, nor the slowing at low pressure. These rates aren't in the simulation.", "RhH(PF3)4": {"fastest_at_400_°C": "RhH(PF3)4 → RhH(PF3)3 + PF3", "log10 of a ceiling on the calculated channels' forward rate per second at 200, 300 and 400 °C": {"ωB97M-V": [5.9, 6.6, 6.8], "PBE0-D3(BJ)": [5.0, 6.5, 6.7], "r²SCAN-D4": [4.2, 6.3, 6.7], "ωB97M(2)": [4.5, 6.4, 6.7], "CCSD(T)": [5.4, 6.5, 6.7]}}, "SiH3N(CH3)2": {"fastest_at_400_°C": "SiH3N(CH3)2 → SiHN(CH3)2 + H2", "log10 of the calculated channels' forward rate per second at 200, 300 and 400 °C": {"ωB97M-V": [-14.8, -9.8, -6.3], "PBE0-D3(BJ)": [-13.4, -8.7, -5.3], "r²SCAN-D4": [-12.9, -8.3, -4.9], "ωB97M(2)": [-15.8, -10.6, -7.0], "CCSD(T)": [-15.0, -10.0, -6.5]}}}}, "simulated_growth": {"about": "Simulated every 25 °C. Growth is the metal's atoms a nm² in the last cycle, and counts from 0.15. That deposit may then still be changing, by tenfold or more. What one reactant deposits otherwise is named at about that share, and etching is a net loss of the metal. Such rates assume an endless supply of gas. Self-limited growth needn't be saturated, since the cycle may clear the residues that stop a reactant by itself. A window is where growth is self-limited, the metal's share of the deposit is within 9 at.% of the film's, the precursor doesn't go on depositing with its residues, and no foreign solid is named. One is named only if it's favoured at the end of every dose (in unlimited growth, of the precursor's), among the elements and the incomplete set of compounds, nearly all binary, that were calculated. The face also has to hold over one atom a nm² of each of its foreign elements, even if only in whole ligands, so a solid may be favoured within a window too. Of several, the one that gains most for each of its atoms is named, though another may be more stable. All four functionals put every checked deposition from a halide, a carbonyl or RuO4 too far uphill, by about half of its enthalpy's mean size, so a lack of growth, or etching, may be false even where they agree.", "doubt": "At 475 to 550 °C in r²SCAN+rVV10 the deposit's ratio of Si to Rh is over an eighth off 1, so some or all of it is another silicide or the metal, though it counts as RhSi. Any metal from the precursor by itself grows at this compound face's rates, though it would soon cover the face, so such growth may be false. Growth counts as self-limited at 650 °C in optB88-vdW, though it's unlimited at a lower temperature. Only thresholds tell the two apart, so it may still rise in step with the dose.", "rev-vdW-DF2": {"Rh in a cycle": [0, 0, 0.021, 0.063, 0.075, 0.086, 0.095], "Si in a cycle": [0, 0, 0.029, 0.084, 0.1, 0.11, 0.13], "Rh from the precursor alone": [0, 0, 0, 0.022, 0.019, 0.026, 0.026], "still_changing_in_the_last_cycle": "225 to 275 °C", "at_400_°C_where_the_cycles_give_no_growth": {"left_on_each_nm2": {"Si*": 15, "P*": 4.0}, "most_limiting_step": "None was confirmed. Making RhH(PF3)4* → Rh(PF3)4* + H* ten times faster both ways raises the growth a few cycles later from 0.094 to 0.87, the most of 31 tried that pile up no residue, but that gain fades. No other step was followed so long."}}, "r²SCAN+rVV10": {"°C": [100, 150, 200, 250, 300, 350, 400], "Rh in a cycle": [0, 0, 0, 0.046, 0.089, 0.13, 0.16], "Si in a cycle": [0, 0, 0, 0.062, 0.12, 0.17, 0.22], "Rh from the precursor alone": [0, 0, 0, 0.019, 0.029, 0.028, 0.032], "still_changing_in_the_last_cycle": "275 to 425 °C", "earlier_cycles_that_did_grow_where_the_last_doesn't,_if_ten_or_more": {"300 °C": 30, "325 °C": 44, "350 °C": 64, "375 °C": 96}, "at_375_°C_where_the_cycles_give_no_growth": {"left_on_each_nm2": {"Si*": 15, "P*": 6.8, "CN*": 0.43}, "most_limiting_step": "RhH(PF3)4* → Rh(PF3)4* + H*, in the dose and purge of RhH(PF3)4. Its barrier on the bare face is 0.24 eV. Made ten times faster both ways, it raises the growth a few cycles later from 0.14 to 0.96, the most of 30 tried that pile up no residue."}}, "optB88-vdW": {"°C": [100, 150, 200, 250, 300, 350, 400], "Rh in a cycle": [0, 0, 0.013, 0.15, 0.21, 0.12, 0.07], "Si in a cycle": [0, 0, 0.017, 0.2, 0.28, 0.16, 0.094], "Rh from the precursor alone": [0, 0, 0.0081, 0.024, 0.028, 0.021, 0.03], "still_changing_in_the_last_cycle": "275 to 650 °C", "earlier_cycles_that_did_grow_where_the_last_doesn't,_if_ten_or_more": {"250 °C": 93, "350 °C": 81, "375 °C": 57, "400 °C": 44}, "at_250_°C_where_the_cycles_give_no_growth": {"left_on_each_nm2": {"Si*": 15, "P*": 2.4, "CH3*": 2.2, "CN*": 1.7}, "most_limiting_step": "None was confirmed. Making CH3NCH2* → CH3NCH2(g) ten times faster both ways raises the growth a few cycles later from 0.15 to 0.22, the most of 31 tried that pile up no residue, but that gain fades. No other step was followed so long."}}, "RPBE": {"°C": [100, 150, 200, 250, 300, 350, 400], "Rh in a cycle": [0, 0, 0, 0, 0, 0, 0], "Si in a cycle": [0, 0, 0, 0, 0, 0, 0], "Rh from the precursor alone": [0, 0, 0, 0, 0, 0, 0], "at_400_°C_where_the_cycles_give_no_growth": {"left_on_each_nm2": {"Si*": 14}}}, "rev-vdW-DF2, if every adsorbate crowds every other": {"50 to 200 °C": "no growth of RhSi, with solid SiP favoured", "225 to 550 °C": "no growth of RhSi", "575 to 600 °C": "no growth of RhSi; the precursor by itself deposits more if its residues can form Rh2P", "625 to 650 °C": "no growth of RhSi, with solid SiP favoured; the precursor by itself deposits more if its residues can form Rh2P"}}, "one_simulated_cycle": {"about": "Only the largest amounts are given.", "doses": [{"dose": "RhH(PF3)4", "gases_given_off_less_taken_up": {"PF3(g)": 0.37, "RhH(PF3)4(g)": -0.095, "H2(g)": 0.043, "SiF2(g)": 0.018, "HCN(g)": 0.0074}, "left_after_its_purge": {"Si*": 15, "P*": 4.0}, "change_in_solids": {"Rh3Si4(s)": 0.025}}, {"dose": "SiH3N(CH3)2", "gases_given_off_less_taken_up": {"H2(g)": 0.49, "SiH3N(CH3)2(g)": -0.14, "HCN(g)": 0.12, "C2H2(g)": 0.062, "CH3NCH2(g)": 0.013}, "left_after_its_purge": {"Si*": 15, "P*": 4.0}, "change_in_solids": {}}], "atoms_still_piling_up_in_each_cycle": {"P": 0.012}}, "simulated_window_up_to_400_°C": {"rev-vdW-DF2": "none", "r²SCAN+rVV10": "none", "optB88-vdW": "none", "RPBE": "none", "agreement": "No functional has one.", "rev-vdW-DF2, if every adsorbate crowds every other": "none", "self-limited growth, without the window's other conditions": {"rev-vdW-DF2": "none", "r²SCAN+rVV10": "400 °C", "optB88-vdW": "275 to 325 °C", "RPBE": "none"}}}